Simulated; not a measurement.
{"formula": "FeAgAl2", "space_group": "P4/mmm", "property": "magnetic ground state among collinear orders", "method": {"name": "r²SCAN", "program": "dft", "known_error": "On metals of V to Ni other than oxides and halides in our tests, it told rightly whether a magnet has a net moment or is an antiferromagnet in 82 of 96, made strong magnets' net moments 14% too large on average, and gave moments to 13 of 22 that have no magnetic order. Its competing phases and elements may have used any of our builds. Put on one zero, their energies agreed within 0.13 meV per atom in nine of ten, but about one magnetic run in fifty ended in another state."}, "notes": ["The moments are spins alone, and a site's is that within a sphere whose radius is about 0.4 of its atom's shortest bond.", "r²SCAN puts the magnetic metals Cr, Fe and Co too low in energy beside many of their compounds, so one that has been made can seem unstable, most of all where that element is among its competing phases.", "Plain r²SCAN's moments in the antiferromagnetic metals that we tested were about right where the measured ones are large, but 1 to 2 μB too high where those are about 2 μB or less. Plain r²SCAN also gives moments, small or large, to many metals that have no magnetic order."], "caution": "Some of these results are doubtful; see the notes after them.", "values": {"magnetic_order": "antiferromagnetic", "kind_of_order_is_decided_in_this_method": true, "net_moment_μB_per_formula_unit": 0.0, "site_moments_μB": {"Fe": [1.48, -1.48]}, "list_of_orders": [{"order": "the ground state's order (spins opposed in all of the Fe–Fe pairs at 2.96 Å and none at 6.38 Å)", "energy_meV_per_magnetic_atom": -208}, {"order": "spins opposed in all of the Fe–Fe pairs at 2.96 Å and all at 6.38 Å", "energy_meV_per_magnetic_atom": -154}, {"order": "spins opposed in half of the Fe–Fe pairs at 2.96 Å and none at 6.38 Å", "energy_meV_per_magnetic_atom": -115}, {"order": "spins opposed in none of the Fe–Fe pairs at 2.96 Å and all at 6.38 Å (1.9 μB on Fe)", "energy_meV_per_magnetic_atom": -1.8}, {"order": "parallel spins (1.9 μB on Fe)", "energy_meV_per_magnetic_atom": 0}]}, "structure": {"cell": {"a": 2.963, "c": 6.375}, "sites": [["Fe", "1a", 0, 0, 0], ["Ag", "1b", 0, 0, 0.5], ["Al", "2h", 0.5, 0.5, 0.211]], "relaxed_in": "r²SCAN", "starting_structure": "a calculated one from the Alexandria database"}, "ground_state": {"method": "r²SCAN", "program": "dft", "energy_above_hull_meV_per_atom": 41}, "notes_on_the_results": {"notes": ["By their coarse meshes of k-points, the list's energies can be several meV off.", "Spins are opposed in all of the Fe–Fe pairs at 2.96 Å and in none at 4.19 Å. The spins form alternating (110) layers, 2.1 Å apart.", "This is the lowest state found from 19 collinear starts. The list's distances and energies, per Fe, are from rougher runs with fewer k-points, on one structure close to the final one. With the two compared states relaxed and with the full k-points, this state lies 92 meV per Fe below the state without moments."]}}